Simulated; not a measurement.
{"formula": "RbKMgH4", "space_group": "Cmcm", "property": "effective masses", "method": {"name": "r²SCAN without spin–orbit coupling or phonons, as the bare bands' conductivity masses, averaged over each edge's carriers at 300 K", "program": "The DFT code and BoltzTraP2 26.3.1", "known_error": "In our tests against HSE06 with spin–orbit coupling, r²SCAN's mean masses were 8% off for the electrons of 12 semiconductors and 13% off for the holes of nine, which were mostly too light."}, "notes": ["A carrier's mass is the harmonic mean over directions.", "The distance to the next band is the least at one k-point, among the states within 0.1 eV of the edge.", "Coordinates of k are in the reciprocal axes of the conventional cell.", "The remaining notes are on the crystal's structure and ground state.", "The gap in r²SCAN is typically 20 to 30% too narrow, by our tests."], "caution": "Some of these results are doubtful; see the notes after them.", "structure": {"cell": {"a": 5.771, "b": 13.868, "c": 5.768}, "sites": [["Rb", "4c", 0, 0.1015, 0.25], ["K", "4c", 0, 0.3893, 0.25], ["Mg", "4c", 0, 0.7496, 0.25], ["H", "4c", 0, 0.6044, 0.25], ["H", "4c", 0, 0.8917, 0.25], ["H", "8d", 0.25, 0.25, 0]], "relaxed_in": "r²SCAN", "starting_structure": "a calculated one from the Alexandria database"}, "values": {"electron_mass_mₑ": 0.49, "electron_masses_by_direction_mₑ": {"along c": 0.45, "along a": 0.5, "along b": 0.53}, "electron_density_of_states_mass_mₑ": 0.98, "effective_density_of_conduction_states_at_300_K_per_cm3": 2.4e+19, "conduction_bottom_at": "near k = (0.55, 0, 0)", "distance_to_the_next_conduction_band_eV": 0.0, "hole_mass_mₑ": 1.9, "hole_masses_by_direction_mₑ": {"along c": 1.2, "along a": 1.4, "along b": 18}, "hole_density_of_states_mass_mₑ": 6.4, "effective_density_of_valence_states_at_300_K_per_cm3": 4.1e+20, "valence_top_at": "near k = (0.55, 0, 0.45)", "distance_to_the_next_valence_band_eV": 0.0}, "ground_state": {"method": "r²SCAN", "program": "dft", "energy_above_hull_meV_per_atom": 3, "magnetic_order": "none"}, "notes_on_the_results": {"notes": ["HSE06 puts the valence top at Γ, so the holes' masses may differ from these."]}, "run_times": {"this_property": ["r²SCAN single point with band energies, 2 runs (14 atoms, 36 k-points): 6 s (bands at 2 k-points) and 8 s (bands at 42 k-points) on 4 vCPUs (AMD EPYC).", "r²SCAN single point with band energies, 5 runs (14 atoms, 36 k-points): from 7 s (bands at 266 k-points) to 9 s (bands at 320 k-points) on 16 vCPUs (AMD EPYC), summing to 40 s.", "BoltzTraP2, band interpolation and Boltzmann transport (14 atoms, 4 bands, 754 irreducible k-points): 18 s on 4 vCPUs (Intel Xeon).", "Together these used 13 vCPU-minutes."]}}